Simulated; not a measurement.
{"formula": "AuBe5", "space_group": "F-43m", "property": "Raman spectrum", "method": {"name": "harmonic modes at Γ, from force constants by perturbation theory in r²SCAN", "program": "The DFT code, with our own scripts for the modes and their symmetries", "known_error": "In our tests on 8 metals, half of 23 measured Raman lines were met within 2.1%, but three were 13 to 15% off."}, "notes": ["The lines' areas aren't calculated.", "The k-points can move a metal's low modes far: in our tests a denser mesh raised one by half in one metal, and made a large imaginary one real in another.", "The values leave out spin–orbit coupling."], "caution": "Some of these results are doubtful; see the notes after them.", "values": {"lines_allowed_by_symmetry": 5, "strongest_line_cm-1": null, "strongest_line_percent_of_area": null, "strongest_line_efficiency_1e-9_per_cm_per_sr": null, "total_efficiency_1e-9_per_cm_per_sr": null, "lines": [{"frequency_cm-1": 230, "symmetry": "T2", "kinetic_energy_and_motion": "Be 83%, Au 17%"}, {"frequency_cm-1": 335, "symmetry": "T2", "kinetic_energy_and_motion": "Be 98%"}, {"frequency_cm-1": 545, "symmetry": "E", "kinetic_energy_and_motion": "Be 100%"}, {"frequency_cm-1": 684, "symmetry": "T2", "kinetic_energy_and_motion": "Be 100%"}, {"frequency_cm-1": 825, "symmetry": "A1", "kinetic_energy_and_motion": "Be 100%"}], "optical_modes_by_where_symmetry_allows_them": {"Raman": "A1 + E", "Raman and infrared": "3T2", "neither Raman nor infrared": "T1"}}, "structure": {"cell": {"a": 6.099}, "sites": [["Au", "4a", 0, 0, 0], ["Be", "4c", 0.25, 0.25, 0.25], ["Be", "16e", 0.6247, 0.6247, 0.6247]], "relaxed_in": "r²SCAN", "starting_structure": "a measured one from the Crystallography Open Database"}, "ground_state": {"method": "r²SCAN", "program": "dft", "energy_above_hull_meV_per_atom": 0, "magnetic_order": "none"}, "notes_on_the_results": {"notes": ["In r²SCAN the crystal has no gap, so any laser would be in resonance.", "A separate calculation of its harmonic spectrum, by frozen waves, found no imaginary mode at its own wavevectors."]}, "run_times": {"this_property": ["r²SCAN DFPT Γ-point phonons with their ground state (6 atoms, 12×12×12 k-mesh): 54 s on 16 vCPUs (Intel Xeon)."]}}